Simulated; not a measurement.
{"fragment": "Ni(Me-amd)2", "formula": "NiC8H18N4", "covered_by": "Ni*, 12 in the cell, or 7.8 a nm²", "abbreviations": {"Me-amd": "N,N'-dimethylacetamidinate, C4H9N2"}, "face": "NiSi(111)", "about": "Part of a network of reactions for the thermal atomic layer deposition of NiSi on itself. The slab was cut from the crystal at rev-vdW-DF2's lattice (a = 5.156, b = 3.364, c = 5.600 Å), and is 8.2 Å thick, with its lowest 57% of atoms held and Ni and Si outermost. In rev-vdW-DF2 it had the lowest surface energy, by only 1 to 3%, of 39 endings of 9 low-index faces that aren't polar, each in its smallest cell, at chemical potentials midway between those of the film's equilibria with its two neighbouring solids. In rev-vdW-DF2's tests of this slab with Cl, CO and an adatom, a finer k-mesh than the energies' moved an energy of adsorption by up to 0.01 eV (0.8%), a wider cell (where the site was the same) by 0.009 eV (0.7%), and more held layers by 0.03 eV (2.3%), where the percentages are of those energies' mean size.", "method": "Plane-wave PAW DFT in our DFT code. rev-vdW-DF2 made the structures and vibrations, from starts that learned potentials proposed, and r²SCAN+rVV10, optB88-vdW and RPBE are single points on those structures. optB88-vdW is close kin to rev-vdW-DF2, so their agreement shows little. RPBE has no dispersion, so it binds large fragments too weakly, to the slab and to each other. A star marks what is adsorbed. Energies are electronic, with no zero-point energy unless they say so. PET-MAD ran with D3 dispersion. The slab is Ni56Si64, with its lowest 68 atoms held, in a cell of 1.54 nm² by 27.5 Å, with a dipole correction. Its k-mesh is 2×2 shifted for structures and 3×3 shifted for energies, which are extrapolated from a Gaussian smearing of 0.2 eV. Each energy had a search for lower electronic states. rev-vdW-DF2's also tested for a magnet, and the other methods have spin only where it found one. But r²SCAN+rVV10, which favours magnets, was tried with spin on this layer in any case. In a bond or a structure the slab's atoms are marked (s) and the layer's (l), and z is from the slab's highest atom under the layer alone. Atoms count as bonded within 1.22 times the sum of their covalent radii plus 0.1 Å, and hollows of different stacking aren't told apart. Wavenumbers are with the slab held still, so by the reduced mass the stretch of a bond to one of its atoms is too low, by up to about half where that atom is much the lighter. The layer is held still too, so the stretch of a heavy atom's bond to one of its light atoms can be several times too low. The layer serves as the surface. Its atoms stay near their places in the lowest arrangement found in which all touch the slab, and none of the slab's moves by over about 1.8 Å. Each energy is taken against that layer alone. Whatever the equation names is added to the whole layer. Whether such a layer would form, or last at a process's temperature, isn't tested here.", "the_layer_alone_in_rev-vdW-DF2": {"copies_by_their_bonds": {"Ni to 4 Ni and 4 Si": 4, "Ni to 1 Ni and 4 Si": 4, "Ni to 2 Ni and 3 Si": 4}, "contacts_of_bonding_length_between_copies": {"Ni–Ni": 12}, "it_rebuilds_the_face": "It moves atoms of the slab by up to about 1.1 Å."}, "known_errors": ["Against 9 binding energies of H, O and small molecules on Ru, Rh and Ir, derived from measurements, the mean absolute error was 0.33 eV (29% of the mean size) in rev-vdW-DF2, 0.49 (43%) in r²SCAN+rVV10, 0.33 (29%) in optB88-vdW and 0.29 (25%) in RPBE. In rev-vdW-DF2, all of them were too strong. RPBE's error is mostly that of NH₃ and two alkanes, which it binds too weakly or not at all. In rev-vdW-DF2, 7 differences between them of over 0.2 eV (0.61 on average) were 25% off, and 100% had the right sign. So rev-vdW-DF2 missed our pass mark (0.2 eV and 25%, with differences under 50% off and 85% right in sign). Trends between faces are barely tested. No measured case had a halogen, a precursor or a large ligand, or was on Mo or a compound.", "In all 26 whole reactions that were checked against tabulated enthalpies (of metal halides, carbonyls and RuO₄), all four methods put the way from the gaseous precursor to the film too far uphill, by a mean 1.6 to 1.9 eV a molecule (47% to 57% of the mean size). Their spread doesn't show this error, and how it's shared among the steps is unknown.", "That check is of clean faces. Among spectators only two values were checked, water's binding among O on Ru and CO's barrier to burning among O on Rh (with 0.44 of a layer, against the measured 0.5), and the mean absolute error was 0.18 eV (20% of the mean size) in rev-vdW-DF2, 0.33 (37%) in r²SCAN+rVV10, 0.18 (21%) in optB88-vdW and 0.27 (30%) in RPBE. These are too few for a pass.", "A lower arrangement may exist. A fragment that is no step's reactant has seldom had such a start.", "Of 161 random states and tops on covered faces, a search twice as long from another seed found one lower by over 0.1 eV for 29 (18%), by 1.12 eV at most, and only a higher one for 25. It found one for 1 of the 2 that had none.", "In 14 random cases with no spin in the narrower cells, VASP's r²SCAN+rVV10 gave the saddles' heights over their two ends within 0.008 eV of this program's on average (1.0% of their mean size), and 0.04 eV at worst."], "search": "The learned potential PET-MAD relaxed 112 starts, and then 96 changes to the lowest. The starts brought the free molecule down onto the layer, and as that could bond its centre to the surface, 24 more were docked. Another learned potential relaxed the lowest again, with more starts. DFT relaxed 4 of the proposed structures.", "reaction": "Ni(Me-amd)2(g) → Ni(Me-amd)2*", "its_energy_eV": {"covered": {"rev-vdW-DF2": -4.75, "r²SCAN+rVV10": -4.92, "optB88-vdW": -4.95, "RPBE": -2.35, "range": "2.60 eV, 61% of their mean size (0.20 eV without RPBE)", "signs": "agree"}, "clean": {"rev-vdW-DF2": -4.87, "r²SCAN+rVV10": -5.34, "optB88-vdW": -4.96, "RPBE": -2.36}}, "rise_from_the_clean_face_eV": {"rev-vdW-DF2": 0.12, "r²SCAN+rVV10": 0.42, "optB88-vdW": 0.01, "RPBE": 0.01, "range": "0.41 eV, 293% of their mean size (0.41 eV without RPBE)", "signs": "too near zero to tell"}, "in_rev-vdW-DF2": {"bonded": "Ni to 1 Ni and 2 Si; N to 1 Ni (×2); N to 1 Si", "bonded_on_the_clean_face": "Ni to 3 Si; N to 1 Si (×2)", "bonds_to_the_slab_Å": {"Ni1–Si(s)": [2.26, 2.26], "Ni1–Ni(l)": [2.34], "N6–Ni(l)": [1.95], "N12–Ni(l)": [1.93], "N21–Si(s)": [1.83]}, "own_bonds_Å": {"Ni1–N6": 2.06, "C2–N6": 1.48, "N6–C7": 1.37, "C7–C8": 1.51, "C7–N12": 1.32, "N12–C13": 1.47, "C17–N21": 1.46, "N21–C22": 1.36, "C22–C23": 1.5, "Ni1–N27": 1.9, "C22–N27": 1.32, "N27–C28": 1.46}, "bader_charge_e": -0.95, "bader_charges_e": {"Ni1": 0.14, "C2": 0.31, "N6": -1.07, "C7": 0.97, "C8": 0.02, "N12": -1.1, "C13": 0.32, "C17": 0.32, "N21": -1.4, "C22": 1.01, "C23": 0.01, "N27": -1.12, "C28": 0.32}, "work_function_eV": {"the_layer_alone": 4.9, "with_it": 3.59}, "structure_Å": "Ni1 0.00 0.00 1.42; C2 -0.54 2.69 2.57; H3 -1.23 3.54 2.72; H4 -0.02 2.47 3.52; H5 0.21 3.00 1.84; N6 -1.26 1.51 2.04; C7 -2.36 1.09 2.74; C8 -2.64 1.69 4.09; H9 -1.71 1.92 4.62; H10 -3.24 1.03 4.71; H11 -3.19 2.64 3.97; N12 -3.18 0.19 2.21; C13 -4.40 -0.15 2.94; H14 -4.97 0.75 3.23; H15 -5.04 -0.76 2.29; H16 -4.19 -0.74 3.85; C17 4.18 -0.35 2.70; H18 4.57 0.63 2.37; H19 4.81 -1.13 2.24; H20 4.27 -0.40 3.80; N21 2.79 -0.46 2.28; C22 2.00 -1.47 2.74; C23 2.65 -2.61 3.48; H24 3.03 -2.28 4.46; H25 1.96 -3.44 3.62; H26 3.51 -2.97 2.89; N27 0.71 -1.40 2.47; C28 -0.18 -2.52 2.79; H29 -1.21 -2.22 2.55; H30 0.06 -3.42 2.18; H31 -0.13 -2.79 3.86; Si(s) 2.13 0.53 0.89; Si(s) -0.83 -0.74 -0.55; Ni(l) -1.31 1.42 0.09; Ni(l) -2.89 -0.63 0.48"}, "doubts": ["Some of these results are doubtful; see the notes after them."], "notes_on_the_results": {"doubts": ["Ni(Me-amd)2* moves an atom of the slab or the layer by 1.18 Å, so it doesn't simply lie on the face as that was cut."]}, "run_times": ["a search for a fragment's layers with the learned potential PET-MAD (157 atoms): 8,563 s on 16 vCPUs (AMD EPYC).", "anneals by molecular dynamics, and relaxations with a learned potential, and not DFT (132 atoms): 110 s on one shared H100.", "relaxations with a learned potential, and not DFT, 2 runs (132 to 163 atoms): 2 to 55 s each on one shared H100.", "rev-vdW-DF2 relaxation of a slab in our DFT code, 9 runs (132 to 163 atoms): 136 to 920 s each on 16 vCPUs (AMD EPYC, Intel Xeon).", "rev-vdW-DF2 single point on a slab in our DFT code, with a search for lower electronic states, 5 runs (132 to 163 atoms): 91 to 1,531 s each on 16 vCPUs (Intel Xeon).", "a search for a fragment's poses with the learned potential PET-MAD (163 atoms): 2,330 s on 16 vCPUs (AMD EPYC).", "r²SCAN+rVV10 single point on a slab in our DFT code, with a search for lower electronic states, 2 runs (132 to 163 atoms): 255 to 785 s each on 16 vCPUs (AMD EPYC, Intel Xeon).", "optB88-vdW single point on a slab in our DFT code, with a search for lower electronic states, 2 runs (132 to 163 atoms): 143 to 203 s each on 16 vCPUs (AMD EPYC, Intel Xeon).", "RPBE single point on a slab in our DFT code, with a search for lower electronic states, 2 runs (132 to 163 atoms): 84 to 161 s each on 16 vCPUs (AMD EPYC, Intel Xeon).", "r²SCAN+rVV10 single point on a slab in our DFT code, with a search for lower electronic states, 2 runs (132 to 163 atoms): 396 to 583 s each on 32 vCPUs (AMD EPYC).", "rev-vdW-DF2 force constants of an adsorbate by finite differences in our DFT code, 6 runs (163 atoms): 951 to 3,208 s each on 16 vCPUs (AMD EPYC, Intel Xeon)."]}